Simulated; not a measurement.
{"material": "amorphous Mg₃₉Al₃₅Si₂₆ oxide", "family": "silicate glasses and oxynitrides", "design": {"base": "Al", "second": "Mg", "second_percent": 39, "third": "Si", "third_percent": 26, "fourth": null, "fourth_percent": 0, "nitrogen": 0}, "nominal_atomic_percent": {"Al": 14.37, "Mg": 16.02, "O": 58.93, "Si": 10.68}, "method": "One cell of this glass, which learned potentials quenched from the melt and DFT then relaxed. One cell's values scatter about the glass's. Springs kept the hot anions from pairing. So fast a quench leaves more disorder than a real glass has, and the composition may really crystallise or unmix. VASP then calculated the cells in r²SCAN+rVV10 at one k-point, without spin. A cell counts as relaxed if no force is over 0.15 eV/Å. A learned potential proposes how the ions follow a strain or a field, and directions in which it slides are pinned. That can leave one cell's modulus a fifth too high. The moduli are Voigt's averages, an upper bound. Neighbours are counted within 1.32 times the cation's usual distance to its three nearest anions, and their means are over the cations. The mean bond length averages each kind of bond's median. The formation energy is from the elements' crystals and molecules, whose runs had their own cutoff and k-meshes, with no correction. The electrons' responses are plain r²SCAN's. The spectrum is of independent electrons on a finer mesh, with the empty bands raised by HSE06's shift. Tauc's line is fitted where α is 30,000 to 200,000 per cm, and no gap is given where it ends well below the cells' lowest transitions. The index is at 633 nm, from ε∞ in a finite field, with that spectrum's dispersion.", "check_against_measurements": {"summary": "Against measurements on dense films and bulk glasses of oxides and oxynitrides, this method's mean error, and its root-mean-square error in a change, were: density 1% low and 5% (45 cases); Young's modulus 18% low and 21% (29 cases); index 1% high and 3% (34 cases); dielectric constant κ 3% low and 37% (76 cases); Tauc gap 13% low and 23% (31 cases, and 1 with no value). Over amorphous materials of all sorts, they were 1% high and 2% for 50 bond lengths, and 1% high and 13% for 53 coordination numbers. No formation energy or thermal conductivity was compared.", "properties": {"density": {"bar": "met", "least_change_taken_as_resolved": "12%"}, "Young's modulus": {"bar": "missed, with an error in a change of 21% (23% among films), against a bar of 11% and 64% for predicting no change", "least_change_taken_as_resolved": "26%"}, "refractive index": {"bar": "missed, with an error in a change of 4.1% among films, against a bar of 3.5% and 19% for predicting no change", "least_change_taken_as_resolved": "7%"}, "dielectric constant κ": {"bar": "missed, with an error in a change of 37% (45% among films), against a bar of 15% and 90% for predicting no change", "least_change_taken_as_resolved": "45%"}, "Tauc gap": {"bar": "missed, with an error in a change of 23%, against a bar of 9% and 39% for predicting no change", "least_change_taken_as_resolved": "26%"}, "mean bond length": {"bar": "missed, with an error in a change of 2.7% among films, against a bar of 2% and 22% for predicting no change", "least_change_taken_as_resolved": "4%"}, "mean coordination number": {"bar": "missed, with an error in a change of 13% (15% among films), against a bar of 10% and 69% for predicting no change", "least_change_taken_as_resolved": "17%"}}}, "atoms_in_the_cell": {"Al": 14, "Mg": 16, "O": 59, "Si": 11}, "density_g_per_cm3": 2.752, "youngs_modulus_gpa": 102.334, "mean_coordination": 4.415, "mean_bond_length_angstrom": 1.854, "formation_energy_ev_per_atom": -3.053, "static_dielectric_constant": 6.937, "refractive_index": 1.594, "tauc_gap_ev": 5.457, "bulk_modulus_gpa": 76.355, "shear_modulus_gpa": 40.08, "electronic_dielectric_constant": 2.504, "hse06_gap_between_levels_at_gamma_ev": 5.162, "failures": [], "structure_from_the_learned_potential": {"cubic_cell_side_angstrom": 10.697, "positions_angstrom": {"Al": [[3.805, 1.67, 10.437], [7.876, 10.124, 8.205], [0.107, 2.044, 1.76], [2.09, 6.721, 0.748], [5.693, 1.408, 4.007], [6.739, 3.794, 5.839], [5.271, 7.477, 0.526], [3.794, 10.026, 4.903], [8.667, 4.306, 2.261], [9.627, 1.988, 7.704], [1.274, 9.448, 7.104], [9.573, 4.96, 5.063], [7.014, 4.984, 0.357], [1.238, 6.196, 6.618]], "Mg": [[5.406, 4.081, 3.341], [1.305, 10.243, 4.159], [2.988, 8.968, 9.657], [8.897, 5.353, 7.847], [8.987, 2.152, 4.446], [2.194, 4.231, 9.108], [5.034, 1.201, 7.197], [6.167, 9.447, 6.184], [1.384, 2.939, 5.883], [5.661, 9.994, 9.807], [8.043, 1.793, 10.302], [10.582, 6.9, 3.386], [3.873, 9.588, 1.702], [5.344, 6.276, 8.733], [3.859, 4.682, 6.487], [2.561, 5.562, 3.516]], "O": [[10.627, 0.351, 2.138], [6.125, 10.36, 7.895], [9.314, 3.532, 8.642], [9.194, 5.472, 3.41], [2.206, 7.782, 7.198], [0.002, 8.973, 8.301], [2.371, 2.179, 9.517], [0.566, 4.652, 10.04], [8.926, 0.013, 4.117], [6.915, 4.343, 2.032], [3.832, 10.616, 0.02], [1.793, 2.502, 2.044], [4.525, 6.526, 7.08], [3.531, 7.761, 1.038], [5.776, 9.028, 1.324], [5.297, 4.489, 5.229], [4.637, 4.353, 8.503], [2.747, 6.499, 5.207], [8.359, 9.554, 1.857], [7.636, 8.918, 9.444], [4.586, 8.535, 5.53], [4.903, 8.084, 9.566], [10.556, 8.814, 3.319], [10.007, 2.342, 0.153], [5.061, 1.755, 9.158], [3.153, 10.033, 3.327], [1.98, 4.658, 7.151], [3.186, 1.918, 7.016], [1.691, 1.462, 4.433], [2.419, 3.846, 4.367], [6.88, 0.439, 0.31], [8.111, 4.887, 6.107], [6.851, 3.524, 9.917], [9.477, 2.813, 2.666], [8.96, 1.234, 6.237], [5.197, 0.361, 5.359], [0.072, 6.222, 5.3], [6.383, 2.825, 7.308], [10.192, 3.392, 5.456], [0.67, 1.79, 7.549], [9.57, 7.311, 10.123], [7.162, 6.936, 0.544], [1.46, 7.634, 10.031], [4.068, 5.089, 2.362], [4.247, 2.25, 3.41], [8.858, 4.637, 0.452], [7.448, 6.264, 8.851], [4.299, 3.095, 0.616], [5.292, 5.594, 0.138], [2.838, 5.283, 10.695], [6.344, 0.281, 2.9], [8.124, 9.486, 6.486], [10.653, 6.39, 7.956], [0.008, 9.903, 5.861], [2.225, 10.429, 8.38], [1.331, 6.383, 2.251], [8.719, 0.85, 8.737], [2.395, 9.896, 5.824], [6.963, 2.579, 4.501]], "Si": [[9.962, 3.834, 10.165], [0.103, 7.583, 9.089], [7.977, 7.42, 9.91], [6.879, 10.201, 1.622], [3.567, 7.446, 6.223], [2.14, 1.352, 8.113], [9.622, 9.971, 2.766], [4.066, 4.657, 0.819], [5.726, 3.199, 8.782], [9.224, 10.417, 5.714], [2.562, 2.463, 3.503]]}}, "structure_relaxed_by_dft": {"cubic_cell_side_angstrom": 10.681, "positions_angstrom": {"Al": [[3.802, 1.664, 10.427], [7.858, 10.112, 8.196], [0.114, 2.047, 1.739], [2.08, 6.693, 0.749], [5.695, 1.404, 4.009], [6.729, 3.795, 5.828], [5.254, 7.461, 0.532], [3.805, 10.003, 4.886], [8.65, 4.299, 2.251], [9.601, 1.99, 7.702], [1.28, 9.43, 7.104], [9.55, 4.963, 5.049], [7.002, 4.981, 0.348], [1.224, 6.191, 6.611]], "Mg": [[5.408, 4.078, 3.334], [1.31, 10.208, 4.175], [2.985, 8.953, 9.643], [8.872, 5.366, 7.822], [8.988, 2.147, 4.436], [2.201, 4.229, 9.088], [5.021, 1.193, 7.181], [6.171, 9.408, 6.17], [1.372, 2.938, 5.875], [5.654, 9.971, 9.795], [8.027, 1.796, 10.304], [10.568, 6.894, 3.387], [3.854, 9.566, 1.696], [5.317, 6.266, 8.728], [3.849, 4.673, 6.47], [2.559, 5.548, 3.513]], "O": [[10.596, 0.353, 2.079], [6.106, 10.335, 7.877], [9.296, 3.545, 8.613], [9.167, 5.472, 3.398], [2.193, 7.764, 7.192], [0.003, 8.974, 8.303], [2.375, 2.183, 9.504], [0.568, 4.668, 10.011], [8.948, 0.017, 4.103], [6.903, 4.335, 2.023], [3.827, 10.594, 0.022], [1.8, 2.499, 2.036], [4.507, 6.518, 7.071], [3.519, 7.735, 1.048], [5.76, 9.008, 1.332], [5.288, 4.488, 5.218], [4.615, 4.343, 8.492], [2.727, 6.493, 5.194], [8.343, 9.506, 1.865], [7.613, 8.913, 9.44], [4.595, 8.506, 5.494], [4.889, 8.074, 9.556], [10.57, 8.807, 3.308], [10.002, 2.347, 0.133], [5.049, 1.744, 9.139], [3.14, 10.015, 3.321], [1.968, 4.653, 7.138], [3.176, 1.924, 6.994], [1.668, 1.451, 4.425], [2.42, 3.834, 4.371], [6.867, 0.436, 0.319], [8.088, 4.899, 6.089], [6.84, 3.521, 9.901], [9.469, 2.811, 2.652], [8.957, 1.236, 6.225], [5.196, 0.356, 5.355], [0.056, 6.23, 5.296], [6.371, 2.824, 7.29], [10.172, 3.397, 5.44], [0.658, 1.791, 7.545], [9.555, 7.311, 10.126], [7.149, 6.925, 0.558], [1.462, 7.622, 10.022], [4.064, 5.081, 2.364], [4.243, 2.237, 3.42], [8.843, 4.633, 0.445], [7.431, 6.261, 8.843], [4.312, 3.081, 0.623], [5.283, 5.586, 0.133], [2.838, 5.266, 10.677], [6.355, 0.273, 2.916], [8.125, 9.468, 6.482], [10.628, 6.392, 7.946], [0.028, 9.888, 5.86], [2.228, 10.416, 8.369], [1.318, 6.342, 2.249], [8.685, 0.863, 8.729], [2.419, 9.858, 5.829], [6.961, 2.58, 4.491]], "Si": [[9.949, 3.842, 10.133], [0.101, 7.579, 9.085], [7.961, 7.417, 9.908], [6.872, 10.175, 1.629], [3.556, 7.442, 6.205], [2.134, 1.356, 8.101], [9.621, 9.954, 2.742], [4.067, 4.642, 0.82], [5.713, 3.192, 8.766], [9.226, 10.4, 5.706], [2.558, 2.45, 3.504]]}}, "run_times": ["melt and quench on the learned potential PET-MAD-S 1.6 (with VASP's single points, to correct its pressure), 6 runs (95 to 100 atoms): 5,306 to 6,016 s each on 4 vCPUs (AMD EPYC, Intel Xeon).", "r²SCAN+rVV10 relaxation in VASP, 6 runs (95 to 100 atoms): 283 to 353 s each on 16 vCPUs (AMD EPYC, Intel Xeon).", "r²SCAN response to a field in VASP, 4 runs (95 to 100 atoms): 682 to 1,550 s each on 16 vCPUs (AMD EPYC).", "r²SCAN+rVV10 force constants in VASP, 4 runs (95 to 100 atoms): 450 to 575 s each on 16 vCPUs (AMD EPYC, Intel Xeon).", "r²SCAN+rVV10 elastic constants in VASP, 6 runs (95 to 100 atoms): 548 to 1,102 s each on 16 vCPUs (AMD EPYC, Intel Xeon).", "HSE06 levels in VASP, 4 runs (95 to 100 atoms): 103 to 163 s each on 16 vCPUs (AMD EPYC, Intel Xeon).", "r²SCAN optical spectrum in VASP, 4 runs (95 to 100 atoms): 362 to 868 s each on 16 vCPUs (AMD EPYC, Intel Xeon)."]}